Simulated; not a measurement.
{"formula": "Ba2AlGeP", "space_group": "P2_1/m", "property": "phonon spectrum", "method": {"name": "harmonic phonons by finite displacements in r²SCAN+rVV10", "program": "The DFT code for the forces and phonopy 4.13 for the interpolation, with our own scripts for the force constants and sums", "known_error": "In our tests of r²SCAN on insulators without moments, the highest optical frequency at Γ, without any longitudinal shift, was typically 1.3% from the measured one (91 crystals) and the entropy at 298 K 1.2% (62), with nine in ten within about 6 and 4%, but one soft polar mode was 30% too low."}, "notes": ["The force constants are from frozen waves at 8 distinct wavevectors, on a superlattice that is at least 8 Å across.", "The LO–TO splitting is from Born charges and ε∞ found by perturbation theory with r²SCAN.", "The optical frequencies at Γ are without the shift of the longitudinal modes.", "On a superlattice under 10 Å across the displacements may be off by 5% or more, since it has few of the long waves on which they rest.", "The sums over the modes are given whether or not the crystal survives to each temperature, and leave out anharmonicity and thermal expansion.", "An instability between the calculated wavevectors could be missed, as could a weak one to a uniform strain.", "The Debye temperature is that of a Debye spectrum with the same mean frequency, and can lie far from the usual one, which rests on the sound waves.", "The dispersion's lines are in the reciprocal axes of the conventional cell, and run from Γ up to the wave that doubles the primitive cell. A point with * is interpolated, which is least sure for the lowest branches, and can make a real mode imaginary. At ζ = 0 the longitudinal modes have their shift for that direction. On a superlattice under 10 Å across, a low mode with * can be off by half or more, as one was in our test of HfVGe.", "Wavevectors q are in the reciprocal axes of the conventional cell."], "caution": "The crystal's structure or ground state is in some doubt; see the notes after the results.", "structure": {"cell": {"a": 7.861, "b": 4.367, "c": 9.883, "beta": 107.35}, "sites": [["Ba", "2e", 0.1892, 0.25, 0.4061], ["Ba", "2e", 0.2298, 0.25, 0.9568], ["Al", "2e", 0.5168, 0.25, 0.7373], ["Ge", "2e", 0.6591, 0.25, 0.2999], ["P", "2e", 0.8207, 0.25, 0.8242]], "relaxed_in": "r²SCAN+rVV10", "starting_structure": "a calculated one from the Alexandria database"}, "values": {"has_imaginary_modes": false, "highest_frequency_cm-1": 464, "optical_frequencies_at_gamma_cm-1": [50, 54, 58, 60, 71, 74, 77, 83, 84, 90, 90, 94, 101, 118, 122, 188, 194, 194, 196, 215, 217, 232, 234, 268, 274, 447, 453], "highest_longitudinal_frequency_at_gamma_cm-1": 463, "frequencies_at_zone_boundary_cm-1": {"q = (1/2, 0, 1/2)": [24, 30, 34, 44, 64, 66, 72, 73, 77, 80, 83, 83, 87, 90, 104, 105, 108, 117, 188, 194, 194, 195, 217, 224, 232, 235, 271, 273, 454, 462], "q = (0, 0, 1/2)": [26, 34, 36, 37, 54, 61, 67, 73, 73, 76, 80, 81, 85, 90, 104, 110, 112, 117, 190, 194, 196, 196, 219, 228, 234, 239, 270, 273, 449, 455], "q = (1/2, 0, 0)": [29, 41, 42, 43, 46, 49, 69, 75, 76, 82, 83, 87, 90, 92, 98, 103, 110, 122, 188, 192, 194, 196, 217, 220, 231, 236, 269, 274, 456, 464], "q = (1/2, 1/2, 1/2)": [45, 45, 67, 67, 71, 71, 77, 77, 82, 82, 90, 90, 104, 104, 114, 114, 144, 144, 190, 190, 207, 207, 223, 223, 229, 229, 282, 282, 429, 429], "q = (0, 1/2, 1/2)": [47, 47, 64, 64, 73, 73, 78, 78, 83, 83, 86, 86, 104, 104, 113, 113, 148, 148, 191, 191, 206, 206, 224, 224, 229, 229, 282, 282, 430, 430], "q = (0, 1/2, 0)": [47, 47, 65, 65, 73, 73, 80, 80, 81, 81, 87, 87, 102, 102, 114, 114, 147, 147, 191, 191, 207, 207, 223, 223, 230, 230, 282, 282, 430, 430], "q = (1/2, 1/2, 0)": [48, 48, 65, 65, 67, 67, 82, 82, 84, 84, 87, 87, 102, 102, 116, 116, 144, 144, 191, 191, 208, 208, 223, 223, 228, 228, 282, 282, 429, 429]}, "dispersion_cm-1": {"(ζ, 0, 0)": {"ζ = 0": [0, 0, 0, 50, 54, 60, 61, 71, 74, 77, 83, 84, 90, 90, 94, 113, 117, 130, 188, 194, 194, 196, 215, 217, 234, 240, 268, 274, 453, 463], "ζ = 1/4*": [19, 23, 31, 47, 51, 56, 63, 75, 77, 81, 83, 85, 90, 91, 91, 110, 113, 126, 188, 193, 194, 196, 216, 219, 233, 238, 268, 274, 455, 463], "ζ = 1/2": [29, 41, 42, 43, 46, 49, 69, 75, 76, 82, 83, 87, 90, 92, 98, 103, 110, 122, 188, 192, 194, 196, 217, 220, 231, 236, 269, 274, 456, 464]}, "(0, ζ, 0)": {"ζ = 0": [0, 0, 0, 50, 54, 58, 60, 71, 74, 77, 83, 84, 90, 94, 94, 101, 117, 122, 188, 194, 196, 201, 215, 217, 232, 234, 274, 305, 447, 453], "ζ = 1/4*": [41, 45, 50, 53, 66, 67, 70, 73, 78, 81, 89, 90, 92, 101, 112, 114, 125, 126, 188, 192, 208, 209, 211, 215, 227, 228, 284, 298, 438, 442], "ζ = 1/2": [47, 47, 65, 65, 73, 73, 80, 80, 81, 81, 87, 87, 102, 102, 114, 114, 147, 147, 191, 191, 207, 207, 223, 223, 230, 230, 282, 282, 430, 430]}, "(0, 0, ζ)": {"ζ = 0": [0, 0, 0, 50, 54, 58, 60, 71, 74, 77, 83, 90, 90, 94, 98, 104, 117, 125, 189, 194, 194, 196, 215, 231, 234, 241, 268, 274, 450, 453], "ζ = 1/4*": [16, 19, 31, 46, 48, 57, 67, 73, 74, 77, 84, 84, 88, 90, 101, 107, 115, 121, 189, 194, 195, 196, 217, 230, 234, 240, 269, 274, 449, 454], "ζ = 1/2": [26, 34, 36, 37, 54, 61, 67, 73, 73, 76, 80, 81, 85, 90, 104, 110, 112, 117, 190, 194, 196, 196, 219, 228, 234, 239, 270, 273, 449, 455]}}, "density_of_states": {"bin_width_cm-1": 25, "percent_of_modes": [1, 9, 15, 20, 13, 3, 0, 8, 13, 6, 1, 6, 0, 0, 0, 0, 0, 5, 2]}, "mean_frequency_cm-1": 153, "mean_frequency_by_element_cm-1": {"Ba": 80, "Al": 258, "Ge": 118, "P": 230}, "debye_temperature_of_the_mean_frequency_K": 294, "widest_gap_cm-1": 124, "branch_groups": [{"branches": 18, "range_cm-1": [0, 148], "kinetic_energy_percent": {"Ba": 64, "Ge": 28}}, {"branches": 8, "range_cm-1": [186, 241], "kinetic_energy_percent": {"P": 56, "Al": 31}}, {"branches": 2, "range_cm-1": [268, 305], "kinetic_energy_percent": {"Al": 78, "Ge": 17}}, {"branches": 2, "range_cm-1": [429, 464], "kinetic_energy_percent": {"Al": 59, "P": 40}}], "zero_point_energy_meV_per_atom": 28.5, "vibrational_free_energy_meV_per_atom": {"50 K": 27, "100 K": 22, "200 K": -3, "298 K": -38, "600 K": -188, "1000 K": -447}, "vibrational_entropy_J_per_K_mol_atoms": {"50 K": 6.4, "100 K": 16.0, "200 K": 29.7, "298 K": 38.8, "600 K": 55.6, "1000 K": 68.2}, "isochoric_heat_capacity_J_per_K_mol_atoms": {"50 K": 10.3, "100 K": 17.1, "200 K": 22.0, "298 K": 23.4, "600 K": 24.5, "1000 K": 24.8}, "isochoric_specific_heat_at_298_K_J_per_g_K": 0.289, "mean_on_site_force_constant_N_per_m": {"Ba": 62, "Al": 125, "Ge": 76, "P": 113}, "rms_displacement_along_one_axis_at_298_K_Å": {"Ba": 0.119, "Al": 0.112, "Ge": 0.12, "P": 0.111}, "rms_displacement_along_one_axis_at_0_K_Å": {"Ba": 0.043, "Al": 0.056, "Ge": 0.05, "P": 0.055}, "rms_displacement_by_axis_at_298_K_Å": {"Ba": {"a": 0.134, "b": 0.11, "c": 0.113}, "Al": {"a": 0.108, "b": 0.111, "c": 0.118}, "Ge": {"a": 0.124, "b": 0.097, "c": 0.139}, "P": {"a": 0.109, "b": 0.112, "c": 0.117}}}, "ground_state": {"method": "r²SCAN+rVV10", "program": "dft", "energy_above_hull_meV_per_atom": 50, "magnetic_order": "none"}, "notes_on_the_results": {"notes": ["The zone's boundary is listed only where a wave doubles the cell. The softest mode there has 74% of its kinetic energy on Ba and 13% on Ge. Ba moves furthest.", "The remaining notes are on the crystal's structure and ground state.", "In r²SCAN+rVV10, a gap as narrow as this crystal's is often half the real one, or less."]}, "run_times": {"this_property": ["r²SCAN+rVV10 single point, 83 runs: from 13 s (10 atoms, 192 k-points) to 53 s (20 atoms, 96 k-points) on 16 vCPUs (AMD EPYC), summing to 49 min.", "r²SCAN DFPT permittivity and Born charges with their ground state (10 atoms, 120 k-points, 320-point k-mesh for the density and further k-points of its own for the field's response): 2.1 min on 16 vCPUs (AMD EPYC).", "phonopy, phonon spectrum and thermal properties from given force constants (10 atoms): 2 s on 4 vCPUs (AMD EPYC).", "phonopy, phonon density of states from given force constants (10 atoms): 2 s on 4 vCPUs (AMD EPYC).", "phonopy, phonon dispersion from given force constants (10 atoms): 2 s on 4 vCPUs (AMD EPYC).", "Together these used 14 vCPU-hours."]}}